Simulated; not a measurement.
{"formula": "LaYCo2Ga2", "space_group": "P-3m1", "property": "electric field gradients and quadrupole couplings", "method": {"name": "r²SCAN", "program": "dft", "known_error": "In our tests on 74 crystals, none a known magnet or with a U, 83 quadrupole couplings lay typically 10% from the measured ones, but small ones can be far off, and in four salts with nearly degenerate d orbitals Fe's Mössbauer splittings were mostly 1.6 to 3 times too large."}, "notes": ["The gradients are for atoms at rest. Vzz is the tensor's principal value of largest size. A coupling is the size of eQVzz/h, for the isotope's tabulated quadrupole moment Q (Stone, IAEA, INDC(NDS)-0833, 2021).", "The gradients are those of the magnetic state, whose order, uneven filling of the orbitals or slight distortion can give a site a gradient or an asymmetry that the structure's symmetry forbids. Where it makes a site's atoms differ, the largest is given. An NQR line leaves out the hyperfine field of that order, which would split it.", "The remaining notes are on the crystal's structure and ground state.", "r²SCAN puts the magnetic metals Cr, Fe and Co too low in energy beside many of their compounds, so one that has been made can seem unstable, most of all where that element is among its competing phases."], "caution": "Some of these results are doubtful; see the notes after them.", "values": {"sites": {"La": {"Vzz_1e21_V_per_m2": -11.5, "asymmetry": 0.36, "isotope": "139La", "quadrupole_coupling_size_MHz": 57.4, "highest_NQR_line_MHz": 12.1}, "Y": {"Vzz_1e21_V_per_m2": -4.95, "asymmetry": 0.01}, "Co": {"Vzz_1e21_V_per_m2": 6.88, "asymmetry": 0.02, "isotope": "59Co", "quadrupole_coupling_size_MHz": 69.8, "highest_NQR_line_MHz": 15.0}, "Ga": {"Vzz_1e21_V_per_m2": 12.4, "asymmetry": 0.31, "Vzz_axis": "along c", "isotope": "69Ga", "quadrupole_coupling_size_MHz": 51.2, "highest_NQR_line_MHz": 26.0}}}, "structure": {"cell": {"a": 4.297, "c": 7.625}, "sites": [["La", "1a", 0, 0, 0], ["Y", "1b", 0, 0, 0.5], ["Co", "2d", "1/3", "2/3", 0.2725], ["Ga", "2d", "1/3", "2/3", 0.7257]], "relaxed_in": "r²SCAN", "starting_structure": "a calculated one from the Alexandria database"}, "ground_state": {"method": "r²SCAN", "program": "dft", "energy_above_hull_meV_per_atom": 165, "magnetic_order": "antiferromagnetic"}, "notes_on_the_results": {"notes": ["By Löwdin's projections, Ga's p orbital along the axis of Vzz holds 0.74 electrons, and the two across it 0.93 each on average. These counts move charge from anions to cations, so they compare only between sites with like neighbours, and to about 0.03 electron. In our tests an imbalance of under 0.2 electron followed the gradient poorly.", "At La, Y and Co, a coarser mesh of k-points may change the gradient by up to a quarter, or by 0.04 × 10²¹ V/m² where it is small.", "The remaining notes are on the crystal's structure and ground state.", "Only some starts reach its moments, and DFT often gives such a metal moments that the real one lacks, so this one's may not be real.", "In its magnetic order, a distortion strains the crystal by up to 2.0% and shifts atoms by up to 0.04 Å, which is averaged out in the structure that is given."]}, "run_times": {"this_property": ["r²SCAN single point with electric field gradients, 2 runs (12 atoms, spin-polarised): 65 s (384 k-points) and 1.7 min (972 k-points) on 16 vCPUs (AMD EPYC).", "r²SCAN single point (12 atoms, 384 k-points, spin-polarised): 66 s on 16 vCPUs (AMD EPYC).", "Together these used 62 vCPU-minutes."]}}